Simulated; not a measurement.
{"what": "The passage of one Y atom through monolayer 1H-MoS₂ with a vacancy of one Mo and all its six S neighbours.", "series": ["Metals through monolayer 1H-MoS₂ with a vacancy of one Mo and all its six S neighbours (the metal changes)", "Y through openings in monolayer 1H-MoS₂ (the opening changes)"], "method": "Plane-wave PAW DFT in our DFT code, with a smooth cutoff about 450 eV, Gaussian smearing of 0.01 eV, a dipole correction and a search for lower electronic states at each minimum and top. Structures, and every value that names no other method, are from r²SCAN+rVV10 on Γ alone, at its own lattice constant. The values of HSE06+rVV10, rev-vdW-DF2, RPBE are single points at those structures, and not their own minima or saddles. HSE06's rVV10 has our DFT code's own fitted damping. RPBE has no dispersion. Each value under energies includes the change that r²SCAN+rVV10 gave on a Γ-centred 3×3 k-mesh. The periodic cell is neutral, with one guest, and the sheet free-standing, with no substrate, metal film or field. Energies are static, with no zero-point or thermal terms, and with collinear spin and no spin–orbit coupling.", "search": "The learned potential PET-MAD-S 1.6 proposed the structures: it dropped the atom on up to ten spots of each face (or of one, where they're alike) and put it at 16 random places in the sheet, all within 3.8 Å of the defect's middle, and relaxed 5 ways through, of which 2 had their minima relaxed in DFT. The minima and tops given here were then relaxed in r²SCAN+rVV10, with every atom free and the cell fixed, the tops by a climbing elastic band. The atom was also dropped into the widest channel in r²SCAN+rVV10 itself. The path is the lowest over all those hops, which may be joined through copies by symmetry. Hops that looked far lower than the highest weren't climbed. No path was tried on which the atom stays behind in place of one of the sheet's, so a lower route may exist.", "lab_check": "The barriers are unchecked, as we found no measured one for a metal's passage through a known opening. Against related measurements, mostly on supported sheets or bulk crystals, r²SCAN+rVV10 missed two of our marks. Taking a top under the free atom's energy plus 0.3 eV as passable, it gave 4 of 5 reported outcomes (3 of them inferred with DFT's help), but not the only one that was blocked, Au at bilayer silica. For K on graphene it gave a binding 46% (0.46 eV) stronger, and a height just over 7% lower, than those on graphite, against marks of 25% and 7%. It met our marks on 6 bond lengths in graphene's holes (1.2% off on average; 4 are EXAFS fits of N-doped carbon powders) and on adatoms' sites and magnetism (5 of 6 right, but not Co's site).", "known_errors": "The search can miss a lower path or minimum. A second one, with other random starts and twice the effort, moved 5 of 58 random cases' barriers by over 0.1 eV: one down by 0.4 eV (53%), and four up by 8 to 14%. Another learned potential led DFT to a barrier over 0.1 eV lower in 2 of 27 (by 4 to 5%), and to such a deeper minimum in 1 of 28 (by 7% of its binding). Cells about twice as large moved 10 barriers by 0.05 eV on average (1.5% of their mean, but 45% of the smallest), and their binding energies by up to 7%, though the cases that depend most on the k-mesh weren't among them. In 4 cases VASP, on the same structures, differed by up to 0.02 eV in the barrier (at most 8%) and up to 0.13 eV in the binding energy (29% of that one).", "definitions": "A minimum counts if the guest has pulled none of the sheet's atoms from its place and lies within 4.6 Å of the defect's axis, or else only where no other was found. A landing is the lowest such one that an atom dropped from that side relaxed into, which can lie within the sheet, or at which the proposed paths stopped at over 2.1 Å from the middle on that side, if the way from there has the same top. A barrier is the path's top over that landing, so it leaves out the energy to get away again afterwards. The binding energy is the free atom's and the empty sheet's, less that of the deepest minimum that counts, which needn't lie on the path. A height is over the sheet's middle plane, as that lies about the atom. The solid metal is hcp Y.", "empty_sheet": {"cell": "Mo26S48", "unstrained_lattice_constant_A": 3.172, "faces_are_alike": true, "widest_straight_channel_radius_to_the_nuclei_A": 3.09, "cell_moment_muB": {"r²SCAN+rVV10": 6.0, "HSE06+rVV10": 6.0, "rev-vdW-DF2": 6.0, "RPBE": 6.0}, "highest_filled_and_lowest_empty_level_from_the_upper_vacuum_eV": {"r²SCAN+rVV10": [-5.71, -5.42], "HSE06+rVV10": [-6.04, -5.33]}, "about": "This is the lowest form that was found from starts near the plain cut. One whose atoms have hopped to other sites could be lower.", "largest_move_as_the_opening_relaxed_A": 0.31}, "free_atom_moment_muB": {"r²SCAN+rVV10": 1.0, "HSE06+rVV10": 1.0, "rev-vdW-DF2": 1.0, "RPBE": 1.0}, "outcome": "In r²SCAN+rVV10 the opening holds the atom 5.4 eV more tightly than the perfect sheet does, so getting away costs more than passing.", "energies": {"barrier_from_above_eV": {"r²SCAN+rVV10": 0.92, "HSE06+rVV10": 0.9, "rev-vdW-DF2": 0.54, "RPBE": 0.74}, "binding_energy_eV": {"r²SCAN+rVV10": 8.07, "HSE06+rVV10": 8.16, "rev-vdW-DF2": 7.82, "RPBE": 7.17}, "top_over_the_free_atom_eV": {"r²SCAN+rVV10": -7.15, "HSE06+rVV10": -7.26, "rev-vdW-DF2": -7.28, "RPBE": -6.43}, "deepest_minimum_over_the_solid_metal_eV": {"r²SCAN+rVV10": -3.73}, "top_over_the_solid_metal_eV": {"r²SCAN+rVV10": -2.82}, "deepest_minimum_over_an_adatom_on_the_perfect_sheet_eV": {"r²SCAN+rVV10": -5.43, "HSE06+rVV10": -5.57, "rev-vdW-DF2": -5.29, "RPBE": -5.37}, "top_over_an_adatom_on_the_perfect_sheet_eV": {"r²SCAN+rVV10": -4.51, "HSE06+rVV10": -4.67, "rev-vdW-DF2": -4.75, "RPBE": -4.63}}, "agreement": {"barrier_from_above": "The 4 functionals span 0.38 eV (41% of r²SCAN+rVV10's value), and agree on the sign.", "binding_energy": "The 4 functionals span 0.99 eV (12% of r²SCAN+rVV10's value), and agree on the sign.", "top_over_the_free_atom": "The 4 functionals span 0.85 eV (12% of r²SCAN+rVV10's value), and agree on the sign."}, "rates": {"about": "log₁₀ of the passages a second of an atom at the upper landing, by Arrhenius's law with an assumed, and not calculated, attempt frequency of 10¹³ per second. It leaves out getting away on the far side, and the atom's leaving by easier ways.", "at_100_C": {"r²SCAN+rVV10": 0.6, "HSE06+rVV10": 0.8, "rev-vdW-DF2": 5.7, "RPBE": 3.0, "spread_in_decades": 5.1}, "at_400_C": {"r²SCAN+rVV10": 6.1, "HSE06+rVV10": 6.3, "rev-vdW-DF2": 9.0, "RPBE": 7.5, "spread_in_decades": 2.8}}, "landing_from_above": {"height_A": 1.16, "nearest_neighbours_A": {"S": [3.19, 3.19, 3.19], "Mo": [3.25, 3.25, 3.25, 3.25, 3.25, 3.25]}, "guest_hirshfeld_moment_muB": 0.01, "guest_bader_charge_e": 1.7, "largest_move_of_a_sheet_atom_A": 0.22, "cell_moment_muB": {"r²SCAN+rVV10": 1.0, "HSE06+rVV10": 1.0, "rev-vdW-DF2": 1.0, "RPBE": 1.0}, "highest_filled_and_lowest_empty_level_from_the_upper_vacuum_eV": {"r²SCAN+rVV10": [-5.77, -5.28], "HSE06+rVV10": [-6.08, -5.09]}}, "top_of_the_path": {"height_A": 0.0, "nearest_neighbours_A": {"Mo": [3.07, 3.07, 3.09, 3.09, 3.1, 3.1]}, "guest_hirshfeld_moment_muB": 0.08, "guest_bader_charge_e": 1.5, "largest_move_of_a_sheet_atom_A": 0.09, "cell_moment_muB": {"r²SCAN+rVV10": 1.0, "HSE06+rVV10": 1.0, "rev-vdW-DF2": 1.0, "RPBE": 1.0}, "about_the_moments": "On the finer k-mesh r²SCAN+rVV10 gives the cell 3.0 μB, so these moments, and the splitting of any levels, come partly from the coarser one.", "highest_filled_and_lowest_empty_level_from_the_upper_vacuum_eV": {"r²SCAN+rVV10": [-5.93, -5.7], "HSE06+rVV10": [-6.24, -5.62]}, "energy_of_bending_the_sheet_alone_eV": 0.11}, "path": {"about": "From above to below, in r²SCAN+rVV10, without the finer mesh. Energies count from the landing from above, and the images' include the smearing's entropy.", "steps": [{"minimum_eV": 0.0, "height_A": 1.16, "nearest_neighbours_A": {"S": [3.19, 3.19, 3.19], "Mo": [3.25, 3.25, 3.25, 3.25, 3.25, 3.25]}}, {"hop": "climbed", "top_eV": 0.93, "images_height_A": [1.16, 0.63, 0.0, -0.61, -1.16], "images_eV": [0.0, 0.4, 0.93, 0.44, 0.0], "images_cell_moment_muB": [1.0, 1.0, 1.0, 1.0, 1.0]}, {"minimum_eV": 0.0, "height_A": -1.16, "nearest_neighbours_A": {"S": [3.19, 3.19, 3.19], "Mo": [3.25, 3.25, 3.25, 3.25, 3.25, 3.25]}}], "crosses_this_far_from_the_axis_A": 0.0}, "structures": {"about": "Cartesian positions in Å, from r²SCAN+rVV10, of the guest and of 24 of the sheet's atoms about its way.", "cell": [[14.276, 8.242, 0.0], [-14.276, 8.242, 0.0], [0.0, 0.0, 17.0]], "empty": ["Mo 3.09 -0.19 0.00", "S 4.68 -0.92 1.57", "S 4.68 -0.92 -1.57", "S -2.93 1.67 1.52", "S -2.93 1.67 -1.52", "Mo -1.41 2.75 0.00", "S -1.55 4.52 1.56", "S -1.55 4.52 -1.56", "Mo 1.41 2.75 0.00", "S 2.93 1.67 1.52", "S 2.93 1.67 -1.52", "S 1.55 4.52 1.56", "S 1.55 4.52 -1.56", "Mo -1.73 -2.60 0.00", "S 0.00 -3.36 1.51", "S 0.00 -3.36 -1.51", "Mo 1.73 -2.60 0.00", "S 3.16 -3.60 1.57", "S 3.16 -3.60 -1.57", "S -3.16 -3.60 1.57", "S -3.16 -3.60 -1.57", "S -4.68 -0.92 1.57", "S -4.68 -0.92 -1.56", "Mo -3.09 -0.19 0.00"], "landing_from_above": ["Y 0.00 0.00 1.14", "Mo 3.01 -0.16 -0.06", "S 4.64 -0.91 1.52", "S 4.68 -0.92 -1.58", "S -2.74 1.58 1.58", "S -2.94 1.70 -1.55", "Mo -1.37 2.69 -0.05", "S -1.53 4.47 1.52", "S -1.55 4.52 -1.58", "Mo 1.37 2.69 -0.05", "S 2.74 1.58 1.58", "S 2.94 1.70 -1.56", "S 1.53 4.47 1.52", "S 1.55 4.52 -1.58", "Mo -1.65 -2.53 -0.05", "S 0.00 -3.16 1.58", "S 0.00 -3.40 -1.56", "Mo 1.65 -2.53 -0.06", "S 3.10 -3.56 1.52", "S 3.14 -3.60 -1.58", "S -3.10 -3.56 1.52", "S -3.14 -3.60 -1.58", "S -4.64 -0.91 1.52", "S -4.68 -0.92 -1.58", "Mo -3.01 -0.16 -0.05"], "top_of_the_path": ["Y 0.00 0.00 0.00", "Mo 3.06 -0.19 0.00", "S 4.67 -0.94 1.56", "S 4.68 -0.94 -1.56", "S -2.84 1.64 1.55", "S -2.84 1.64 -1.55", "Mo -1.35 2.77 0.00", "S -1.52 4.53 1.57", "S -1.52 4.53 -1.57", "Mo 1.36 2.78 0.00", "S 2.87 1.66 1.55", "S 2.87 1.66 -1.55", "S 1.53 4.53 1.57", "S 1.53 4.53 -1.57", "Mo -1.73 -2.57 0.00", "S 0.00 -3.31 1.55", "S 0.00 -3.31 -1.55", "Mo 1.69 -2.56 0.00", "S 3.15 -3.58 1.56", "S 3.15 -3.58 -1.56", "S -3.16 -3.59 1.57", "S -3.16 -3.59 -1.57", "S -4.68 -0.95 1.57", "S -4.68 -0.95 -1.57", "Mo -3.08 -0.21 0.00"]}, "run_times": ["relaxation with r²SCAN+rVV10 in our DFT code (3 atoms): 6 s on 8 vCPUs (AMD EPYC).", "starting structures, relaxed by the learned potential PET-MAD-S 1.6 (74 atoms): 49 s on 4 vCPUs (AMD EPYC).", "r²SCAN+rVV10 relaxations in our DFT code, with searches for lower electronic states, 22 runs (74 to 75 atoms): 242 to 1,547 s each on 16 vCPUs (AMD EPYC, Intel Xeon).", "a search for resting places and paths, by the learned potential PET-MAD-S 1.6 (75 atoms): 228 s on 8 vCPUs (Intel Xeon).", "r²SCAN+rVV10 climbing elastic band in our DFT code, with a search for lower electronic states at its top, 2 runs (75 atoms): 1,570 to 1,748 s each on 16 vCPUs (AMD EPYC).", "single points in our DFT code, with searches for lower electronic states, by r²SCAN+rVV10, rev-vdW-DF2, RPBE, 4 runs (1 to 75 atoms): 77 to 3,489 s each on 16 vCPUs (AMD EPYC, Intel Xeon).", "HSE06+rVV10 single point in our DFT code, started from r²SCAN+rVV10's, with searches for lower electronic states, 2 runs (75 atoms): 5,282 to 6,192 s each on 16 vCPUs (AMD EPYC 9755, Intel Xeon).", "single points in our DFT code, with searches for lower electronic states, by r²SCAN+rVV10 (74 atoms): 914 s on 16 vCPUs (Intel Xeon).", "HSE06+rVV10 single point in our DFT code, started from r²SCAN+rVV10's, with searches for lower electronic states, 2 runs (1 to 74 atoms): 18 to 161 s each on one H200.", "r²SCAN+rVV10 relaxation of the solid metal in our DFT code (2 atoms): 39 s on 8 vCPUs (AMD EPYC)."]}